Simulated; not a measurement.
{"formula": "C17H14N2O", "space_group": "P-1", "property": "orbital make-up of the electronic states", "method": {"name": "r²SCAN+rVV10, with Löwdin's projections of the states", "program": "our DFT code", "known_error": "In our tests on 61 crystals, our DFT code and VASP agreed within 0.05 eV on a centre and 1 point on a share nine times in ten, but another choice of orbitals often changes a share by 10 to 60% of itself, and typically moves a centre by 0.1 eV, or by 0.3 for an early metal's d and 0.7 for a metal's p."}, "notes": ["Our DFT code projects the states on free atoms' orbitals, made orthogonal by Löwdin's method, and our own script averages over energy, so counts and shares are approximate.", "A shell's centre is the mean energy of the middle 80% of its filled states, over all its element's atoms, and its marks are the means around their 10% and 90% points. Its count includes its share of the bonds, so a formally empty shell has one too.", "What a shell has below the lowest energy that is counted, as in the 2s bands of N, O and F, is left out, so its count can be short.", "Energies are from the valence-band top, and states are counted down to −12 eV. A shell may have gaps between its marks, so its centre is a mean and needn't be a level. Weight in a distant band can pull a mark far out, and the centre too.", "The shares of the highest filled and the lowest empty state are means over any states that are degenerate with them. Those within 0.3 eV can differ, since a flatter band nearby can outweigh that state.", "The rest of the states lies in shells that aren't named, such as most elements' outer s, or in no orbital, as between the atoms.", "The remaining notes are on the crystal's structure and ground state.", "In a crystal of molecules, the gap in r²SCAN+rVV10 was typically 35 to 45% narrower than by G₀W₀ in our tests."], "structure": {"cell": {"a": 5.682, "b": 9.704, "c": 11.869, "alpha": 93.99, "beta": 97.51, "gamma": 101.27}, "sites": [["C", "2i", -0.0063, 0.2346, 0.0708], ["C", "2i", 0.037, 0.2378, 0.601], ["C", "2i", 0.0335, 0.207, 0.1844], ["C", "2i", 0.144, 0.1983, -0.0048], ["C", "2i", 0.1582, 0.7203, 0.4539], ["C", "2i", 0.2092, 0.5848, 0.4342], ["C", "2i", 0.2285, 0.3096, 0.6898], ["C", "2i", 0.2232, 0.1425, 0.2235], ["C", "2i", 0.2477, 0.4462, 0.7434], ["C", "2i", 0.265, 0.1122, 0.3464], ["C", "2i", 0.3312, 0.8258, 0.5402], ["C", "2i", 0.3326, 0.133, 0.0335], ["C", "2i", 0.3719, 0.1052, 0.1469], ["C", "2i", 0.3809, 0.5721, 0.1397], ["C", "2i", 0.4087, 0.2339, 0.7244], ["C", "2i", 0.3978, 0.7072, 0.1916], ["C", "2i", 0.4415, 0.504, 0.8275], ["H", "2i", 0.0494, 0.1308, 0.5727], ["H", "2i", 0.0835, 0.7647, 0.7563], ["H", "2i", 0.1553, 0.7156, 0.9583], ["H", "2i", 0.1117, 0.5071, 0.7195], ["H", "2i", 0.1165, 0.2204, 0.9067], ["H", "2i", 0.1, 0.1124, 0.3843], ["H", "2i", 0.2298, 0.5245, 0.0742], ["H", "2i", 0.2605, 0.7674, 0.1669], ["H", "2i", 0.3093, 0.0084, 0.3523], ["H", "2i", 0.3936, 0.1287, 0.6828], ["H", "2i", 0.4496, 0.1045, 0.9746], ["H", "2i", 0.4576, 0.6099, 0.8677], ["H", "2i", 0.4329, 0.3104, 0.4363], ["H", "2i", 0.4798, 0.9449, 0.8229], ["O", "2i", 0.283, 0.9415, 0.5657], ["N", "2i", 0.2568, 0.4743, 0.4227], ["N", "2i", 0.4636, 0.2125, 0.4162]], "relaxed_in": "r²SCAN+rVV10", "starting_structure": "a measured one from the Crystallography Open Database"}, "values": {"filled_shells": {"C 2p": {"electrons_per_atom": 2.8, "centre_eV": -4.36, "lower_mark_eV": -9.0, "upper_mark_eV": -0.6}, "H 1s": {"electrons_per_atom": 0.7, "centre_eV": -5.34, "lower_mark_eV": -9.5, "upper_mark_eV": -2.5}, "O 2p": {"electrons_per_atom": 4.7, "centre_eV": -2.51, "lower_mark_eV": -6.1, "upper_mark_eV": -0.4}, "N 2p": {"electrons_per_atom": 3.6, "centre_eV": -3.82, "lower_mark_eV": -8.7, "upper_mark_eV": -0.4}}, "shares_within_0.3_eV_of_the_valence_band_top_percent": {"C 2p": 72, "N 2p": 17, "O 2p": 9, "H 1s": 1, "the rest": 1}, "shares_within_0.3_eV_of_the_conduction_band_bottom_percent": {"C 2p": 81, "N 2p": 13, "O 2p": 2, "the rest": 3}, "shares_of_the_highest_filled_state_percent": {"C 2p": 84, "N 2p": 12, "O 2p": 3, "the rest": 1}, "shares_of_the_lowest_empty_state_percent": {"C 2p": 80, "N 2p": 14, "O 2p": 3, "the rest": 3}}, "ground_state": {"method": "r²SCAN+rVV10", "program": "our DFT code", "energy_above_hull_meV_per_atom": 200, "magnetic_order": "none"}, "notes_on_the_results": {"notes": ["The remaining notes are on the crystal's structure and ground state.", "Its volume ends 8% smaller than in the measured structure from which it began. The calculation leaves out thermal and zero-point expansion."]}, "run_times": {"this_property": ["Our DFT code, r²SCAN+rVV10 single point with density of states (68 atoms, 45 k-points, 300-point k-mesh for the density of states): 5.3 min on 16 vCPUs (Intel Xeon)."]}}